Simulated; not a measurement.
{"formula": "Li3Ga(BO3)2", "space_group": "P-1", "property": "phonon spectrum", "method": {"name": "harmonic phonons by finite displacements in r²SCAN", "program": "The DFT code for the forces and phonopy 4.13 for the interpolation, with our own scripts for the force constants and sums", "known_error": "In our tests of r²SCAN on insulators without moments, the highest optical frequency at Γ, without any longitudinal shift, was typically 1.3% from the measured one (91 crystals) and the entropy at 298 K 1.2% (62), with nine in ten within about 6 and 4%, but one soft polar mode was 30% too low."}, "notes": ["The force constants are from frozen waves at 8 distinct wavevectors, on a superlattice that is at least 9 Å across.", "The LO–TO splitting is from Born charges and ε∞ found by perturbation theory with r²SCAN.", "The optical frequencies at Γ are without the shift of the longitudinal modes.", "On a superlattice under 10 Å across the displacements may be off by 5% or more, since it has few of the long waves on which they rest.", "The sums over the modes are given whether or not the crystal survives to each temperature, and leave out anharmonicity and thermal expansion.", "An instability between the calculated wavevectors could be missed, as could a weak one to a uniform strain.", "The Debye temperature is that of a Debye spectrum with the same mean frequency, and can lie far from the usual one, which rests on the sound waves.", "The dispersion's lines are in the reciprocal axes of the conventional cell, and run from Γ up to the wave that doubles the primitive cell. A point with * is interpolated, which is least sure for the lowest branches, and can make a real mode imaginary. At ζ = 0 the longitudinal modes have their shift for that direction. On a superlattice under 10 Å across, a low mode with * can be off by half or more, as one was in our test of HfVGe.", "Wavevectors q are in the reciprocal axes of the conventional cell.", "The remaining notes are on the crystal's structure and ground state.", "The gap in r²SCAN is typically 20 to 30% too narrow, by our tests."], "caution": "The crystal's structure or ground state is in some doubt; see the notes after the results.", "values": {"has_imaginary_modes": false, "highest_frequency_cm-1": 1476, "optical_frequencies_at_gamma_cm-1": [92, 116, 126, 128, 148, 163, 167, 173, 195, 204, 209, 212, 220, 234, 240, 257, 264, 278, 286, 296, 310, 342, 352, 368, 370, 389, 402, 420, 427, 439, 442, 445, 457, 479, 481, 488, 490, 494, 507, 513, 526, 530, 531, 537, 544, 601, 604, 668, 687, 698, 699, 703, 716, 732, 734, 744, 768, 922, 935, 969, 975, 1137, 1181, 1195, 1199, 1356, 1365, 1398, 1416], "highest_longitudinal_frequency_at_gamma_cm-1": 1476, "frequencies_at_zone_boundary_cm-1": {"q = (0, 0, 1/2)": [61, 72, 88, 92, 118, 121, 138, 144, 162, 182, 190, 199, 201, 213, 218, 219, 236, 242, 255, 255, 269, 273, 297, 304, 351, 353, 362, 373, 383, 395, 400, 421, 435, 438, 451, 470, 475, 485, 485, 496, 501, 510, 512, 521, 539, 546, 559, 587, 600, 605, 672, 687, 697, 698, 716, 719, 732, 744, 746, 768, 923, 935, 971, 975, 1138, 1187, 1204, 1225, 1372, 1374, 1425, 1434], "q = (0, 1/2, 0)": [68, 81, 99, 99, 132, 137, 140, 154, 173, 185, 186, 197, 209, 209, 212, 220, 231, 233, 246, 253, 266, 279, 294, 302, 358, 360, 362, 370, 388, 395, 406, 425, 432, 436, 451, 472, 482, 486, 495, 496, 500, 505, 512, 531, 532, 537, 575, 578, 598, 603, 675, 684, 695, 701, 711, 716, 728, 740, 760, 773, 925, 937, 970, 973, 1149, 1176, 1192, 1203, 1364, 1364, 1412, 1444], "q = (0, 1/2, 1/2)": [70, 86, 86, 104, 104, 106, 134, 156, 165, 170, 178, 188, 191, 202, 222, 225, 227, 231, 258, 278, 280, 289, 294, 304, 340, 366, 385, 390, 393, 406, 418, 421, 429, 438, 452, 469, 470, 483, 494, 501, 509, 512, 518, 519, 529, 533, 539, 553, 598, 604, 678, 684, 694, 701, 708, 726, 737, 739, 760, 776, 925, 935, 970, 976, 1150, 1180, 1195, 1198, 1359, 1365, 1372, 1456], "q = (1/2, 1/2, 1/2)": [86, 116, 123, 132, 136, 144, 156, 164, 167, 169, 186, 194, 209, 214, 214, 225, 225, 229, 256, 263, 268, 282, 295, 306, 331, 344, 344, 356, 375, 400, 412, 424, 429, 434, 442, 450, 478, 479, 495, 504, 506, 513, 520, 525, 530, 548, 549, 578, 608, 620, 668, 684, 693, 704, 705, 716, 725, 727, 744, 771, 935, 938, 980, 982, 1164, 1173, 1240, 1272, 1360, 1389, 1399, 1418], "q = (1/2, 1/2, 0)": [89, 96, 133, 134, 138, 148, 155, 162, 165, 172, 193, 203, 209, 211, 215, 220, 235, 244, 254, 267, 272, 278, 301, 305, 325, 338, 360, 370, 370, 380, 396, 411, 415, 445, 447, 456, 475, 475, 492, 497, 504, 510, 527, 529, 533, 544, 550, 583, 618, 626, 667, 680, 693, 698, 708, 715, 728, 734, 744, 770, 935, 939, 979, 982, 1161, 1168, 1254, 1258, 1362, 1383, 1404, 1424], "q = (1/2, 0, 0)": [92, 113, 117, 135, 141, 153, 158, 166, 171, 182, 183, 191, 198, 202, 210, 222, 225, 239, 250, 257, 260, 278, 301, 304, 329, 334, 347, 373, 384, 401, 410, 411, 423, 430, 442, 458, 460, 483, 495, 496, 513, 514, 520, 536, 537, 543, 551, 566, 614, 618, 677, 677, 696, 706, 707, 717, 723, 723, 739, 769, 934, 938, 974, 987, 1147, 1182, 1271, 1275, 1365, 1391, 1401, 1418], "q = (1/2, 0, 1/2)": [99, 110, 126, 137, 148, 157, 160, 160, 166, 183, 184, 191, 203, 209, 222, 223, 231, 235, 245, 253, 276, 284, 298, 313, 322, 338, 351, 366, 369, 384, 404, 414, 416, 428, 441, 453, 464, 484, 486, 491, 514, 518, 521, 526, 546, 548, 555, 566, 618, 621, 676, 677, 697, 700, 707, 722, 723, 731, 741, 770, 935, 937, 974, 986, 1149, 1187, 1245, 1274, 1367, 1396, 1411, 1413]}, "dispersion_cm-1": {"(ζ, 0, 0)": {"ζ = 0": [0, 0, 0, 92, 116, 126, 128, 148, 163, 168, 174, 195, 205, 209, 212, 220, 235, 240, 257, 266, 279, 286, 296, 313, 342, 352, 368, 371, 389, 408, 420, 432, 439, 442, 445, 465, 479, 481, 490, 494, 506, 513, 526, 527, 531, 533, 544, 572, 602, 604, 668, 687, 699, 703, 707, 716, 732, 737, 749, 768, 925, 935, 969, 975, 1137, 1193, 1195, 1307, 1356, 1365, 1398, 1443], "ζ = 1/4*": [58, 78, 109, 124, 128, 131, 148, 158, 167, 169, 177, 198, 205, 209, 216, 220, 230, 234, 246, 250, 269, 283, 298, 308, 327, 345, 352, 374, 389, 396, 414, 430, 437, 438, 444, 464, 473, 486, 495, 498, 499, 510, 520, 527, 534, 541, 556, 566, 609, 611, 670, 683, 694, 706, 707, 716, 726, 735, 742, 769, 929, 937, 971, 982, 1142, 1183, 1232, 1298, 1360, 1380, 1395, 1433], "ζ = 1/2": [92, 113, 117, 135, 141, 153, 158, 166, 171, 182, 183, 191, 198, 202, 210, 222, 225, 239, 250, 257, 260, 278, 301, 304, 329, 334, 347, 373, 384, 401, 410, 411, 423, 430, 442, 458, 460, 483, 495, 496, 513, 514, 520, 536, 537, 543, 551, 566, 614, 618, 677, 677, 696, 706, 707, 717, 723, 723, 739, 769, 934, 938, 974, 987, 1147, 1182, 1271, 1275, 1365, 1391, 1401, 1418]}, "(0, ζ, 0)": {"ζ = 0": [0, 0, 0, 92, 116, 126, 131, 148, 163, 172, 176, 195, 206, 212, 215, 220, 240, 240, 257, 271, 283, 286, 296, 311, 346, 352, 368, 382, 389, 402, 420, 428, 439, 442, 445, 460, 479, 484, 490, 491, 498, 507, 513, 526, 531, 535, 544, 588, 604, 615, 671, 687, 698, 703, 710, 716, 732, 734, 758, 768, 927, 935, 970, 975, 1137, 1182, 1195, 1208, 1356, 1398, 1411, 1443], "ζ = 1/4*": [40, 59, 89, 98, 107, 129, 141, 156, 162, 176, 181, 199, 203, 207, 211, 217, 233, 248, 254, 264, 275, 282, 293, 308, 349, 355, 365, 378, 390, 401, 413, 422, 434, 442, 450, 466, 476, 486, 493, 496, 499, 508, 515, 519, 534, 536, 556, 588, 601, 609, 673, 686, 697, 702, 710, 716, 729, 738, 759, 770, 926, 936, 970, 974, 1142, 1180, 1194, 1205, 1356, 1384, 1412, 1443], "ζ = 1/2": [68, 81, 99, 99, 132, 137, 140, 154, 173, 185, 186, 197, 209, 209, 212, 220, 231, 233, 246, 253, 266, 279, 294, 302, 358, 360, 362, 370, 388, 395, 406, 425, 432, 436, 451, 472, 482, 486, 495, 496, 500, 505, 512, 531, 532, 537, 575, 578, 598, 603, 675, 684, 695, 701, 711, 716, 728, 740, 760, 773, 925, 937, 970, 973, 1149, 1176, 1192, 1203, 1364, 1364, 1412, 1444]}, "(0, 0, ζ)": {"ζ = 0": [0, 0, 0, 92, 116, 126, 130, 148, 163, 168, 174, 195, 207, 212, 212, 220, 240, 240, 257, 266, 280, 286, 296, 311, 346, 352, 368, 370, 389, 405, 420, 430, 439, 444, 445, 468, 479, 481, 490, 491, 495, 510, 513, 526, 531, 535, 544, 582, 601, 604, 672, 687, 698, 703, 716, 721, 732, 742, 745, 768, 922, 935, 972, 975, 1137, 1190, 1195, 1232, 1356, 1398, 1414, 1437], "ζ = 1/4*": [35, 47, 77, 91, 106, 124, 136, 152, 157, 174, 181, 195, 204, 208, 216, 227, 238, 240, 256, 266, 272, 279, 295, 309, 347, 357, 361, 372, 388, 396, 413, 424, 438, 440, 448, 471, 473, 486, 489, 492, 497, 511, 515, 521, 534, 542, 552, 585, 600, 604, 672, 687, 697, 701, 716, 720, 732, 743, 746, 768, 922, 935, 971, 975, 1137, 1188, 1199, 1229, 1360, 1388, 1420, 1436], "ζ = 1/2": [61, 72, 88, 92, 118, 121, 138, 144, 162, 182, 190, 199, 201, 213, 218, 219, 236, 242, 255, 255, 269, 273, 297, 304, 351, 353, 362, 373, 383, 395, 400, 421, 435, 438, 451, 470, 475, 485, 485, 496, 501, 510, 512, 521, 539, 546, 559, 587, 600, 605, 672, 687, 697, 698, 716, 719, 732, 744, 746, 768, 923, 935, 971, 975, 1138, 1187, 1204, 1225, 1372, 1374, 1425, 1434]}}, "density_of_states": {"bin_width_cm-1": 100, "percent_of_modes": [3, 14, 15, 10, 14, 11, 7, 9, 0, 6, 0, 3, 3, 4, 2]}, "mean_frequency_cm-1": 531, "mean_frequency_by_element_cm-1": {"Li": 428, "Ga": 248, "B": 896, "O": 508}, "debye_temperature_of_the_mean_frequency_K": 1019, "widest_gap_cm-1": 150, "branch_groups": [{"branches": 24, "range_cm-1": [0, 313], "kinetic_energy_percent": {"O": 60, "Ga": 18, "Li": 15}}, {"branches": 26, "range_cm-1": [322, 626], "kinetic_energy_percent": {"Li": 53, "O": 36}}, {"branches": 10, "range_cm-1": [667, 782], "kinetic_energy_percent": {"O": 62, "B": 32}}, {"branches": 2, "range_cm-1": [922, 940], "kinetic_energy_percent": {"O": 95}}, {"branches": 2, "range_cm-1": [969, 987], "kinetic_energy_percent": {"O": 96}}, {"branches": 4, "range_cm-1": [1137, 1307], "kinetic_energy_percent": {"B": 72, "O": 28}}, {"branches": 4, "range_cm-1": [1354, 1476], "kinetic_energy_percent": {"B": 71, "O": 29}}], "zero_point_energy_meV_per_atom": 98.8, "vibrational_free_energy_meV_per_atom": {"50 K": 99, "100 K": 98, "200 K": 92, "298 K": 81, "600 K": 16, "1000 K": -121}, "vibrational_entropy_J_per_K_mol_atoms": {"50 K": 0.6, "100 K": 2.8, "200 K": 8.5, "298 K": 13.9, "600 K": 26.9, "1000 K": 38.3}, "isochoric_heat_capacity_J_per_K_mol_atoms": {"50 K": 1.6, "100 K": 5.2, "200 K": 11.5, "298 K": 15.6, "600 K": 21.2, "1000 K": 23.4}, "isochoric_specific_heat_at_298_K_J_per_g_K": 0.897, "mean_on_site_force_constant_N_per_m": {"Li": 82, "Ga": 391, "B": 626, "O": 347}, "rms_displacement_along_one_axis_at_298_K_Å": {"Li": 0.112, "Ga": 0.079, "B": 0.081, "O": 0.094}, "rms_displacement_along_one_axis_at_0_K_Å": {"Li": 0.081, "Ga": 0.039, "B": 0.054, "O": 0.059}, "rms_displacement_by_axis_at_298_K_Å": {"Li": {"a": 0.102, "b": 0.124, "c": 0.116}, "Ga": {"a": 0.069, "b": 0.086, "c": 0.087}, "B": {"a": 0.074, "b": 0.089, "c": 0.085}, "O": {"a": 0.082, "b": 0.107, "c": 0.101}}}, "structure": {"cell": {"a": 4.924, "b": 6.202, "c": 7.895, "alpha": 74.67, "beta": 90.84, "gamma": 90.46}, "sites": [["Li", "2i", 0.1761, 0.5335, 0.26], ["Li", "2i", 0.1659, 0.2425, 0.6085], ["Li", "2i", 0.3223, 0.4021, 0.9259], ["Ga", "2i", 0.3541, 0.0512, 0.2688], ["B", "2i", 0.1613, 0.8248, 0.9105], ["B", "2i", 0.3408, 0.6742, 0.5703], ["O", "2i", 0.1217, 0.1737, 0.0902], ["O", "2i", 0.2063, 0.5111, 0.6832], ["O", "2i", 0.2236, 0.7833, 0.4078], ["O", "2i", 0.2995, 0.6684, 0.0305], ["O", "2i", 0.2895, 0.9857, 0.778], ["O", "2i", 0.3894, 0.2661, 0.3985]], "relaxed_in": "r²SCAN", "starting_structure": "a calculated one from the Materials Project"}, "ground_state": {"method": "r²SCAN", "program": "dft", "energy_above_hull_meV_per_atom": 14, "magnetic_order": "none"}, "notes_on_the_results": {"notes": ["The zone's boundary is listed only where a wave doubles the cell. The softest mode there has 47% of its kinetic energy on Ga and 38% on O, and moves the atoms mostly along b.", "The remaining notes are on the crystal's structure and ground state.", "The crystal's relaxation moved far from the starting structure."]}, "run_times": {"this_property": ["r²SCAN single point, 334 runs: from 6 s (24 atoms, 64 k-points) to 22 s (48 atoms, 32 k-points) on 16 vCPUs (AMD EPYC), summing to 76 min.", "r²SCAN DFPT permittivity and Born charges with their ground state (24 atoms, 48 k-points, further k-points of its own for the field's response): 11 s on 16 vCPUs (AMD EPYC).", "phonopy, phonon spectrum and thermal properties from given force constants (24 atoms): 15 s on 4 vCPUs (AMD EPYC).", "phonopy, phonon density of states from given force constants (24 atoms): 7 s on 4 vCPUs (AMD EPYC).", "phonopy, phonon dispersion from given force constants (24 atoms): 2 s on 4 vCPUs (AMD EPYC).", "Together these used 20 vCPU-hours."]}}